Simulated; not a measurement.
{"formula": "K2Zn(H2P2O7)2·2H2O", "space_group": "P-1", "property": "Seebeck coefficient against doping and temperature", "of": {"carriers": "holes"}, "method": {"name": "Boltzmann equation at a constant relaxation time, on r²SCAN's bands with spin–orbit coupling", "program": "The DFT code and BoltzTraP2 26.3.1", "known_error": "In our only tests with gaps over 1 eV in r²SCAN, on three oxides and TiCoSb, whose gaps reach 2.2 eV, it fell short of all 14 measured coefficients, typically by a third."}, "notes": ["BoltzTraP2 interpolated the bands from 175 k-points that symmetry leaves distinct, and misses further points near the edges by about 1 meV.", "Each mass is that of one parabolic band with as many holes and the same conductivity or Seebeck coefficient.", "While one sign of carrier conducts, the coefficient depends on how the relaxation time changes with energy, and not on its length. The second set of values has scattering in proportion to the density of states, which in doped crystals missed measurements by more, nearly always falling short, and sometimes had the wrong sign.", "Doping only moves the Fermi level in the static crystal's bands, which is crude at 10²¹ per cm³. Phonon drag and polarons are left out, and whether the crystal can be so doped or so heated isn't calculated.", "The remaining notes are on the crystal's structure and ground state.", "The gap in r²SCAN is typically 20 to 30% too narrow, by our tests."], "caution": "Some of these results are doubtful; see the notes after them.", "values": {"net_doping_per_cm3": [1e+18, 1e+19, 1e+20, 1e+21], "seebeck_coefficient_microvolt_per_K": {"300 K": [712, 514, 315, 116], "600 K": [767, 569, 370, 171], "900 K": [806, 608, 409, 211]}, "seebeck_coefficient_with_scattering_by_density_of_states_microvolt_per_K": {"300 K": [674, 476, 279, 88], "600 K": [742, 544, 346, 147], "900 K": [787, 589, 390, 193]}, "seebeck_coefficient_by_axis_microvolt_per_K": {"best conducting": {"300 K": [720, 521, 323, 121], "600 K": [765, 566, 368, 167], "900 K": [801, 603, 404, 206]}, "second": {"300 K": [702, 503, 305, 108], "600 K": [764, 566, 368, 169], "900 K": [802, 604, 405, 206]}, "third": {"300 K": [698, 499, 304, 136], "600 K": [860, 663, 466, 283], "900 K": [904, 706, 508, 311]}}, "conductivity_over_relaxation_time_1e18_per_ohm_m_s": {"300 K": [0.003, 0.03, 0.29, 2.3], "600 K": [0.0015, 0.015, 0.15, 1.3], "900 K": [0.00095, 0.0095, 0.094, 0.84]}, "conductivity_over_relaxation_time_by_axis_1e18_per_ohm_m_s": {"best conducting": {"300 K": [0.0052, 0.052, 0.51, 4.2], "600 K": [0.0027, 0.027, 0.26, 2.3], "900 K": [0.0016, 0.016, 0.16, 1.4]}, "second": {"300 K": [0.0037, 0.036, 0.35, 2.6], "600 K": [0.0018, 0.018, 0.17, 1.5], "900 K": [0.0011, 0.011, 0.11, 0.95]}, "third": {"300 K": [0.00017, 0.0017, 0.016, 0.11], "600 K": [0.00012, 0.0012, 0.012, 0.12], "900 K": [0.00012, 0.0012, 0.012, 0.12]}}, "fermi_level_below_the_valence_band_top_eV": {"300 K": [-0.17, -0.11, -0.05, 0.03], "600 K": [-0.39, -0.27, -0.15, -0.02], "900 K": [-0.63, -0.45, -0.27, -0.09]}, "conductivity_mass_in_electron_masses": {"300 K": [9.4, 9.4, 9.6, 12], "600 K": [19, 19, 19, 22], "900 K": [30, 30, 30, 34]}, "seebeck_mass_in_electron_masses": {"300 K": [5.4, 5.4, 5.3, 4.3], "600 K": [4.2, 4.2, 4.1, 3.7], "900 K": [3.7, 3.7, 3.7, 3.5]}, "highest_power_factor_over_relaxation_time_1e10_W_per_m_K2_s": {"300 K": 4.2, "600 K": 3.8, "900 K": 3.7}, "doping_at_that_power_factor_per_cm3": {"300 K": 4e+20, "600 K": 7e+20, "900 K": 1e+21}, "seebeck_coefficient_at_that_power_factor_microvolt_per_K": {"300 K": 193, "600 K": 198, "900 K": 211}, "gap_of_these_bands_eV": 5.86}, "structure": {"cell": {"a": 6.835, "b": 7.364, "c": 7.549, "alpha": 80.39, "beta": 72.46, "gamma": 82.96}, "sites": [["K", "2i", 0.3898, 0.7611, 0.2008], ["Zn", "1a", 0, 0, 0], ["H", "2i", 0.113, 0.3133, 0.7837], ["H", "2i", 0.1278, 0.1747, 0.642], ["H", "2i", 0.2508, 0.4529, 0.0315], ["H", "2i", 0.4477, 0.2259, 0.4266], ["P", "2i", 0.179, 0.2232, 0.2539], ["P", "2i", 0.2502, 0.6873, 0.7409], ["O", "2i", 0.0487, 0.2084, 0.7657], ["O", "2i", 0.0626, 0.7345, 0.6484], ["O", "2i", 0.2079, 0.1046, 0.1027], ["O", "2i", 0.2432, 0.8242, 0.8697], ["O", "2i", 0.2417, 0.488, 0.8317], ["O", "2i", 0.2661, 0.1433, 0.413], ["O", "2i", 0.2671, 0.4153, 0.1639], ["O", "2i", 0.4343, 0.7099, 0.5591]], "relaxed_in": "r²SCAN", "starting_structure": "a measured one from the Crystallography Open Database"}, "ground_state": {"method": "r²SCAN", "program": "dft", "energy_above_hull_meV_per_atom": 0, "magnetic_order": "none"}, "notes_on_the_results": {"notes": ["The holes are so heavy that they may hop rather than move in bands, which the calculation assumes.", "The bands have a gap of 5.86 eV, against a gap of 5.86 eV without spin–orbit coupling.", "Within 0.3 eV of their top, the valence bands have maxima at the zone-boundary point k = (0.5, 0, 0) (one valley), at the zone-boundary point k = (0.5, 0, 0.5) (one valley, 0.14 eV lower) and at a point near k = (0.07, 0.28, 0.25) (2 valleys, 0.18 eV lower). Here k is in the reciprocal axes of the conventional cell. Valleys with a barrier of under 15 meV between them count as one.", "The values without an axis are for grains of all orientations side by side. In so low a symmetry the axes are the conductivity's principal ones, which are found anew at each doping and temperature. It can conduct under 5% as well along the third as it does at best, so the coefficient there is of little use.", "The highest power factor is sought among the dopings of 10¹⁷ to 10²¹ per cm³ that give the coefficient the carriers' own sign, and leave the Fermi level within 0.5 eV of the gap. At 900 K it is still rising at one of those limits."]}, "run_times": {"this_property": ["r²SCAN+SOC single point with band energies, 3 runs (31 atoms, 36 k-points): from 37 s (bands at 43 k-points) to 60 s (bands at 99 k-points) on 16 vCPUs (AMD EPYC), summing to 2.4 min.", "BoltzTraP2, band interpolation and Boltzmann transport (31 atoms, 14 bands, 175 irreducible k-points): 8 s on 4 vCPUs (AMD EPYC).", "BoltzTraP2, band interpolation and search for valleys (31 atoms, 14 bands, 175 irreducible k-points): 4 s on 4 vCPUs (AMD EPYC).", "Together these used 39 vCPU-minutes."]}}